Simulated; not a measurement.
{"formula": "YbAl3AmO7", "space_group": "Cmm2", "property": "band gap", "method": {"name": "HSE06, without phonons or spin–orbit coupling", "program": "our DFT code", "known_error": "We have no test on such magnets, and in our tests on four magnetic dioxides of actinides HSE06 missed the measured gap by 0.3 eV on average."}, "notes": ["With americium this gap may depend on the code: in our one test, of its diiodide, VASP's was 0.4 eV narrower than our DFT code's.", "HSE06 with spin–orbit coupling isn't set up here for magnets.", "Spin–orbit coupling, which is left out, splits a partly filled f shell, and may change this gap markedly.", "Coordinates of k are in the reciprocal axes of the conventional cell.", "The remaining notes are on the crystal's structure and ground state.", "Nearly all the compounds of Am from which the hull is built are copies of like elements' compounds, so a missing competing phase is likelier than usual.", "r²SCAN binds trivalent Yb too weakly, by about 0.6 eV for each Yb atom beyond its usual error, and divalent YbCl₂ by 0.4, in our tests against measurement. It also puts Yb's filled 4f levels too high, which narrows the gap of a compound of divalent Yb or closes it.", "A partly filled 5f shell has several states in r²SCAN, and a calculation can end in one that is up to 0.1 eV per atom above the lowest, with another gap and another ranking of the magnetic orders. In our tests against measurement, r²SCAN bound trivalent americium too weakly, by about 0.8 eV for each Am atom, and tetravalent by 0.4. So it can make americium divalent where it really isn't.", "The ground state's moments on americium are the spins alone, without the orbital moments that spin–orbit coupling brings. In trivalent americium, the usual kind, the orbital moment cancels the spin, so americium may really have no moment.", "r²SCAN can give a metal moments that are too large, or that the real one lacks, and can choose the wrong order."], "caution": "The crystal's structure or ground state is in some doubt; see the notes after the results.", "values": {"band_gap_eV": 0.15, "gap_type": "direct", "valence_top_at": "zone-boundary point k = (0.5, 0.5, 0.5)", "conduction_bottom_at": "zone-boundary point k = (0.5, 0.5, 0.5)", "least_direct_gap_eV": 0.15, "band_gap_with_spin_orbit_eV": null}, "structure": {"cell": {"a": 10.876, "b": 11.07, "c": 5.124}, "sites": [["Yb", "4d", 0.1591, 0, 0], ["Al", "4c", 0.25, 0.25, 0.4734], ["Al", "4d", 0.3517, 0, 0.443], ["Al", "4e", 0, 0.1405, 0.5215], ["Am", "4e", 0, 0.3378, 0.9716], ["O", "2a", 0, 0, 0.6765], ["O", "2b", 0, 0.5, 0.3158], ["O", "4d", 0.3503, 0, 0.7808], ["O", "4e", 0, 0.1336, 0.1827], ["O", "8f", 0.1244, 0.2143, 0.6708], ["O", "8f", 0.2173, 0.3769, 0.2795]], "relaxed_in": "r²SCAN", "starting_structure": "a guess, made by putting other elements into another crystal's structure, with its cell estimated from like compounds, by learned potentials and a fit to DFT's volumes"}, "ground_state": {"method": "r²SCAN", "program": "our DFT code", "energy_above_hull_meV_per_atom": 0, "band_gap_eV": 0.0, "band_gap_with_spin_orbit_eV": 0.0, "magnetic_order": "ferromagnetic", "kind_of_order_is_decided_in_this_method": false}, "notes_on_the_results": {"notes": ["Both edges belong to the majority spin.", "The conduction bands are as low at the zone-boundary point k = (0.5, 0.5, 0), to within 0.01 eV.", "The remaining notes are on the crystal's structure and ground state.", "The magnetic order is undecided, since the lowest states are too close to rank with confidence.", "The ground state's Fermi level lies less than 0.1 eV above a gap of about 0.3 eV, with 2 electrons between them for every 24 atoms, and less than 0.1 eV below a gap of about 0.9 eV, with 2 holes between them for every 24 atoms. r²SCAN puts the filled 5f levels of americium too high and the empty ones too low, which can close a gap, and then makes its magnetic order unreliable. Such salts are usually insulators, so the real crystal may well have a gap."]}, "run_times": {"this_property": ["Our DFT code, HSE06 single point with band energies, with its SCF unconverged, 2 runs (24 atoms, 54 k-points, spin-polarised): 84 s (bands at 5 k-points) and 90 s (bands at 9 k-points) on 16 vCPUs (AMD EPYC).", "Our DFT code, HSE06 single point with band energies, 2 runs (24 atoms, 54 k-points, spin-polarised): 60 min (bands at 5 k-points) and 73 min (bands at 9 k-points) on 16 vCPUs (AMD EPYC).", "Our DFT code, HSE06 single point with band energies (24 atoms, 54 k-points, bands at 9 k-points, spin-polarised): 54 min on 32 vCPUs (Intel Xeon).", "Our DFT code, PBEsol+U single point, 2 runs (24 atoms, 8 k-points, spin-polarised): 44 to 51 s each on 4 vCPUs (Intel Xeon).", "Our DFT code, PBEsol+U search for the lowest filling of the orbitals (24 atoms, 8 k-points, spin-polarised, light settings): 3.0 min on 4 vCPUs (Intel Xeon).", "Together these used 65 vCPU-hours."]}}